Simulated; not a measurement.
{"material": "amorphous Hf₆₅Zr₁₉Y₁₁Ti₅ oxide", "nominal_atomic_percent": {"Hf": 22.07, "O": 66.04, "Ti": 1.7, "Y": 3.74, "Zr": 6.45}, "how_its_cells_were_made": "The learned potential PET-MAD-S 1.6 cooled 6 melts of about 100 atoms (starting temperature 4200 to 4500 K) at 92 to 290 K/ps, with its pressure corrected to DFT's, to 45% of their starting temperature, and then to 300 K in a few ps. VASP, in r²SCAN+rVV10 without spin, then relaxed each glass's atoms and volume at 0 K. Springs kept the hot anions from pairing. So fast a quench leaves more disorder than a real glass has, and the composition may really crystallise or unmix.", "cells": 6, "density": {"method": "The volume that VASP's r²SCAN+rVV10 gave after the learned potential's quench.", "known_error": "It was 4% from the measured density (root mean square) in 45 oxide glasses and dense films.", "g_per_cm3": 8.04}, "thermal_conductivity": {"method": "Calculated by the harmonic theory of Allen and Feldman, in r²SCAN+rVV10 without spin, by our plane-wave PAW DFT code. That relaxed each cell's atoms again at its volume, to 0.003 eV/Å, and found its force constants by perturbation theory, at 500 eV and Γ. They were interpolated to 4×4×4 wavevectors, with the long-ranged forces of the Born charges. A mode's diffusivity sums its couplings to the others by the heat flux, and we gave that sum's delta function a Gaussian's standard deviation of 1.1 to 1.2 meV, which is four spacings of the lower half of the modes. The modes have Bose–Einstein statistics, and the structure is frozen at every temperature. Anharmonicity, the long free paths of sound waves, any electrons' heat and a film's interfaces are left out.", "known_error": "It usually reads low, and it failed its check on films. For about 55 bulk oxide glasses at room temperature, it gave a median 0.8 of the measured value, and 0.65 to 1.1 for eight in ten. About a quarter of those were measured as diffusivities, which we multiplied by our own heat capacities. For 19 oxide and nitride films the median was 0.8 too, but that range was 0.5 to 1.6, and it predicted the changes between one laboratory's films no better than assuming none. In–Zn and In–Ga–Zn oxides read 0.45 to 0.75, and no oxide of Hf or Zr could be checked. Other temperatures are nearly unchecked, and the cold values can be much lower still, as Si₃N₄'s was at 100 K.", "numerical_tests": "In tests on three to fourteen oxide cells each, other k-points, a higher cutoff or HSE06 moved the value at 300 K by under 2%. Twice the atoms moved Al₂O₃'s by 2%, and SiO₂'s by −1 ± 8%. VASP's force constants, with our own sum, agreed within 3% in two cells.", "at_300_k_w_per_m_k": 0.865, "its_standard_error_over_the_cells": 0.01, "by_cell_at_300_k_w_per_m_k": {"1": 0.812, "2": 0.885, "3": 0.92, "4": 0.858, "5": 0.862, "6": 0.85}, "thermal_diffusivity_at_300_k_mm2_per_s": 0.34, "by_temperature_w_per_m_k": {"100 K": 0.414, "150 K": 0.582, "200 K": 0.709, "250 K": 0.8, "300 K": 0.865, "400 K": 0.945, "500 K": 0.989, "600 K": 1.02}}, "minimum_thermal_conductivity": {"method": "Cahill and Pohl's formula, for comparison, with the speeds of sound from Voigt's averages of VASP's r²SCAN+rVV10 elastic constants. For those a learned potential proposed how the ions follow a strain.", "known_error": "For about 75 oxides and nitrides, the value at 300 K was a median 1.0 times the measured one, and 0.7 to 1.6 for eight in ten. Such cells' Young's moduli average about a fifth under the measured ones, so the speeds are probably a tenth low.", "longitudinal_and_transverse_speeds_km_per_s": [4.97, 2.59], "at_300_k_w_per_m_k": 0.94, "at_high_temperature_w_per_m_k": 1.1}, "thermodynamics": {"method": "Our harmonic sums over the same r²SCAN+rVV10 modes of our DFT code, at constant volume.", "known_error": "They weren't checked against measurements. They leave out anharmonicity, expansion, the glass transition and the configurational entropy.", "heat_capacity_j_per_g_k": {"100 K": 0.13, "150 K": 0.196, "200 K": 0.249, "250 K": 0.288, "300 K": 0.316, "400 K": 0.352, "500 K": 0.372, "600 K": 0.384}, "vibrational_entropy_at_300_k_j_per_k_and_mole_of_atoms": 19.9, "zero_point_energy_mev_per_atom": 67.4}, "vibrations": {"method": "Our sums over the same harmonic r²SCAN+rVV10 modes and Allen–Feldman diffusivities of our DFT code, with the cells pooled. A participation ratio is 1 where all atoms share a mode's energy equally.", "known_error": "They weren't checked against measurements. In four cells of various glasses, VASP's wavenumbers agreed within about 5 cm⁻¹ (root mean square). So small a cell describes the lowest band poorly, and overstates a localised mode's participation ratio.", "columns": ["per cent of the modes", "their mean diffusivity in mm²/s", "per cent of the conductivity at 300 K", "their mean participation ratio at Γ", "per cent of the infrared intensity at Γ, by the Born charges of every cell"], "by_wavenumber_per_cm": {"0 to 50": [1.6, 0.844, 5.3, 0.19, 0.1], "50 to 100": [7.4, 0.486, 13.8, 0.23, 0.7], "100 to 150": [9.9, 0.391, 14.6, 0.26, 1.6], "150 to 200": [8.7, 0.353, 11.2, 0.33, 3.0], "200 to 250": [8.3, 0.295, 8.6, 0.37, 6.7], "250 to 300": [7.8, 0.273, 7.1, 0.38, 12.7], "300 to 350": [7.1, 0.305, 6.9, 0.38, 14.2], "350 to 400": [7.2, 0.306, 6.5, 0.36, 16.4], "400 to 450": [7.2, 0.338, 6.7, 0.35, 12.0], "450 to 500": [7.4, 0.312, 5.9, 0.35, 9.6], "500 to 550": [6.8, 0.284, 4.5, 0.32, 7.8], "550 to 600": [5.7, 0.262, 3.2, 0.29, 5.5], "600 to 650": [4.2, 0.271, 2.2, 0.27, 3.5], "650 to 700": [3.5, 0.27, 1.6, 0.29, 2.0], "700 to 750": [3.4, 0.233, 1.2, 0.23, 1.9], "750 to 800": [2.5, 0.163, 0.6, 0.15, 1.3], "800 to 850": [1.2, 0.107, 0.2, 0.07, 0.8], "850 to 900": [0.1, 0.035, 0.0, 0.03, 0.1], "900 to 950": [0.1, 0.013, 0.0, 0.02, 0.1]}}, "dielectric_response": {"method": "Perturbation theory in r²SCAN+rVV10 by our DFT code, on a shifted 2×2×2 mesh, with the ions' part from the harmonic modes at Γ. One soft mode can dominate that part in a cell, so these are medians over every cell.", "known_error": "These weren't themselves checked against measurements. In 356 oxide cells both constants were a median 2% above those of a method in VASP, whose static constant erred by about 25% against measured oxides. That one was 1.6 to 1.8 times too high for five of nine films with much La or Zr, and only 0.4 to 0.6 of the four highest measured constants, those of Nb₂O₅, SrTa₂O₆, LaLuO₃ and a bismuth borate.", "electronic_dielectric_constant": 4.46, "static_dielectric_constant": 20.2, "mean_born_charges_e": {"Hf": 4.96, "O": -2.49, "Ti": 4.57, "Y": 3.97, "Zr": 5.06}}, "notes_on_the_results": {"remarks": ["1 of the 6 melts showed Bragg peaks at first, and ended amorphous only when cooled again, faster."]}, "run_times": ["r²SCAN+rVV10 relaxation, perturbation theory with a field and Allen–Feldman sums in our DFT code, 6 runs (98 to 100 atoms): 585 to 1,481 s each on 16 vCPUs (AMD EPYC)."]}